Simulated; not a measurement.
{"material": "amorphous Sb₃₇Ge₂₄Se₃₉", "nominal_atomic_percent": {"Ge": 24.0, "Sb": 37.0, "Se": 39.0}, "how_its_cells_were_made": "A learned potential (a NEP) cooled 6 melts of about 99 atoms (starting temperature 1200 K) at 0.7 K/ps, under 0.3 GPa, and another, PET-MAD, annealed them. VASP, in r²SCAN+rVV10 without spin, then relaxed each glass's atoms and volume at 0 K. The melts were cooled under a load, which was chosen to bring six trial glasses near their measured densities. So fast a quench leaves more disorder than a real glass has, and the composition may really crystallise or unmix.", "cell": "Number 2 of 6. One cell's values scatter about the glass's.", "atoms_in_the_cell": {"Ge": 24, "Sb": 36, "Se": 38}, "structure": {"method": "A learned potential's quench, last relaxed in r²SCAN+rVV10 by our DFT code.", "cubic_cell_side_angstrom": 14.213, "positions_angstrom": {"Ge": [[9.57, 1.57, 11.34], [9.8, 8.26, 9.5], [6.22, 9.5, 6.43], [4.35, 12.96, 5.83], [1.0, 10.8, 10.57], [12.05, 2.44, 3.55], [4.8, 9.96, 12.51], [6.08, 9.17, 8.87], [5.84, 10.98, 10.52], [10.79, 10.22, 13.37], [3.16, 2.21, 5.42], [7.57, 10.64, 0.88], [12.91, 5.77, 7.79], [14.16, 3.76, 7.14], [2.26, 6.44, 13.87], [13.08, 4.8, 0.59], [2.84, 10.84, 8.94], [6.04, 4.57, 5.07], [6.51, 12.01, 6.55], [7.94, 12.13, 4.5], [5.66, 7.71, 13.11], [12.61, 2.19, 5.98], [7.8, 8.21, 0.11], [4.49, 5.09, 1.99]], "Sb": [[4.88, 5.75, 11.34], [13.04, 9.36, 9.68], [12.0, 11.64, 2.36], [1.32, 1.66, 1.78], [8.18, 8.0, 5.4], [12.71, 13.38, 12.22], [8.65, 5.95, 1.37], [13.25, 2.75, 13.07], [7.68, 0.0, 12.61], [0.08, 11.66, 4.16], [1.88, 4.53, 5.51], [13.93, 4.74, 11.07], [2.08, 7.94, 3.63], [4.5, 10.81, 2.5], [3.24, 5.61, 7.82], [11.82, 8.78, 2.78], [11.5, 13.16, 7.81], [4.6, 13.59, 3.23], [8.41, 3.23, 9.53], [13.84, 8.87, 4.89], [0.74, 2.56, 9.4], [6.99, 3.87, 12.01], [2.16, 10.18, 12.9], [1.7, 10.37, 2.19], [5.39, 1.5, 11.7], [9.76, 5.33, 12.95], [3.7, 8.6, 5.94], [10.43, 2.62, 13.66], [8.58, 1.82, 5.32], [5.34, 11.98, 14.18], [8.04, 13.52, 8.34], [9.17, 6.41, 7.58], [10.4, 9.68, 6.18], [13.13, 9.8, 0.44], [3.05, 13.84, 13.05], [2.43, 11.12, 6.31]], "Se": [[6.62, 1.45, 8.67], [9.23, 8.68, 12.41], [9.42, 11.97, 0.02], [1.67, 0.78, 4.21], [13.48, 0.03, 6.52], [6.61, 4.41, 0.96], [11.4, 6.26, 6.04], [1.4, 7.78, 12.14], [0.33, 7.43, 8.37], [11.43, 11.32, 11.27], [9.98, 1.34, 3.22], [7.9, 12.29, 10.77], [4.65, 1.35, 0.04], [13.03, 0.97, 1.99], [12.1, 4.73, 2.8], [11.69, 5.1, 9.76], [5.39, 6.48, 3.87], [11.99, 6.54, 13.62], [9.28, 10.44, 8.37], [10.5, 2.14, 7.12], [7.32, 7.4, 9.87], [5.75, 4.97, 7.37], [13.15, 11.1, 7.72], [11.68, 0.75, 10.37], [3.18, 4.49, 12.93], [8.11, 10.13, 3.18], [3.17, 3.37, 9.23], [4.1, 7.52, 0.81], [0.87, 5.81, 1.48], [3.68, 0.65, 7.16], [4.31, 12.61, 9.68], [8.37, 4.32, 4.72], [5.1, 2.59, 4.05], [7.22, 13.79, 2.95], [10.3, 12.26, 5.23], [1.43, 13.46, 0.84], [0.54, 13.14, 10.65], [3.77, 8.66, 9.49]]}}, "density": {"method": "The volume that VASP's r²SCAN+rVV10 gave after the learned potential's quench.", "known_error": "It was about 4% under the measured density in 32 chalcogenide glasses and films.", "g_per_cm3": 5.28}, "thermal_conductivity": {"method": "Calculated by the harmonic theory of Allen and Feldman, in r²SCAN+rVV10 without spin, by our plane-wave PAW DFT code. That relaxed the cell's atoms again at its volume, to 0.003 eV/Å, and found its force constants by perturbation theory, at 300 eV and Γ. They were interpolated to 4×4×4 wavevectors. The long-ranged forces of the Born charges are left out in this cell, where the filled and empty levels at that k-point, which may be a defect's, lie within 0.5 eV, and the levels there are smeared by 0.05 eV. A mode's diffusivity sums its couplings to the others by the heat flux, and we gave that sum's delta function a Gaussian's standard deviation of 0.37 meV, which is four spacings of the lower half of the modes. The modes have Bose–Einstein statistics, and the structure is frozen at every temperature. Anharmonicity, the long free paths of sound waves, any electrons' heat and a film's interfaces are left out.", "known_error": "It usually reads low, and it failed its check on changes. For about 35 chalcogenide glasses and films at room temperature, it gave a median of about 0.75 of the measured value, and 0.6 to 1.15 for eight in ten. Most bulk selenides read about 0.7, as did Ge₂Sb₂Te₅, the best-measured film, while one laboratory's films and two Te-rich glasses mostly read high. It followed the changes among bulk Ge–Ga–Se glasses, but among like tellurides it did worse than assuming none. Other temperatures are unchecked, and many such glasses soften or crystallise below 600 K.", "at_300_k_w_per_m_k": 0.163, "along_x_y_and_z_at_300_k_w_per_m_k": [0.19, 0.142, 0.156], "by_temperature_w_per_m_k": {"100 K": 0.15, "150 K": 0.158, "200 K": 0.161, "250 K": 0.162, "300 K": 0.163, "400 K": 0.164, "500 K": 0.164, "600 K": 0.164}}, "run_times": ["r²SCAN+rVV10 relaxation, perturbation theory and Allen–Feldman sums in our DFT code (98 atoms): 925 s on 16 vCPUs (AMD EPYC)."]}